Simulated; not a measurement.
{"formula": "Sr2MgAu2", "space_group": "C2/m", "property": "Bader charges", "method": {"name": "r²SCAN, with Bader's analysis of the density", "program": "our DFT code", "known_error": "In our tests on over 100 crystals, our DFT code's and VASP's mean charges of an element differed by 0.01 e in the median, and by about 0.3 e at most, in perchlorates, where our DFT code's match a calculation with all the electrons."}, "notes": ["Sites are numbered by element in the order of the structure's list, and are given only where an element's atoms differ by 0.05 e or more.", "A Bader charge is not an oxidation state: in a salt it's usually smaller, and in an alloy it also counts how the atoms share the space.", "Our own script averages the atoms' charges, and gives any maximum of the density on a bond between two like atoms of a non-metal or metalloid to those atoms.", "Electrons between the atoms, as in an electride, count as an atom's unless the density has a maximum there.", "The values leave out spin–orbit coupling."], "values": {"mean_charges_e": {"Sr": 1.31, "Mg": 1.33, "Au": -1.98}, "charges_of_unlike_sites_e": {"Au1": -2.15, "Au2": -1.81}, "mean_basin_volumes_Å3": {"Sr": 22.3, "Mg": 9.6, "Au": 43.5}}, "structure": {"cell": {"a": 12.762, "b": 4.444, "c": 11.483, "beta": 119.93}, "sites": [["Sr", "4i", 0.013, 0, 0.1755], ["Sr", "4i", 0.1783, 0, 0.6079], ["Mg", "4i", 0.279, 0, 0.1199], ["Au", "4i", 0.365, 0, 0.9363], ["Au", "4i", 0.4963, 0, 0.6259]], "relaxed_in": "r²SCAN", "starting_structure": "a calculated one from the Alexandria database"}, "ground_state": {"method": "r²SCAN", "program": "our DFT code", "energy_above_hull_meV_per_atom": 23, "magnetic_order": "none"}, "run_times": {"this_property": ["Our DFT code, r²SCAN single point with Bader charges (10 atoms, 384 k-points): 18 s on 16 vCPUs (AMD EPYC)."]}}